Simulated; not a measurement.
{"formula": "HfFe4In", "space_group": "F-43m", "property": "electric field gradients and quadrupole couplings", "method": {"name": "r²SCAN", "program": "dft", "known_error": "In our tests on 74 crystals, none a known magnet or with a U, 83 quadrupole couplings lay typically 10% from the measured ones, but small ones can be far off, and in four salts with nearly degenerate d orbitals Fe's Mössbauer splittings were mostly 1.6 to 3 times too large."}, "notes": ["The gradients are for atoms at rest. Vzz is the tensor's principal value of largest size.", "Spin–orbit coupling is left out, which can move the gradients at and beside Hf and In. In our tests it moved some heavy elements' by next to nothing, and Bi's in Bi₂Se₃ by over half.", "The gradients are those of the magnetic state, whose order, uneven filling of the orbitals or slight distortion can give a site a gradient or an asymmetry that the structure's symmetry forbids. Where it makes a site's atoms differ, the largest is given.", "The remaining notes are on the crystal's structure and ground state.", "r²SCAN puts the magnetic metals Cr, Fe and Co too low in energy beside many of their compounds, so one that has been made can seem unstable, most of all where that element is among its competing phases.", "r²SCAN can give a metal moments that are too large, or that the real one lacks, and can choose the wrong order."], "values": {"sites": {"Hf": {"Vzz_1e21_V_per_m2": 0.0}, "Fe": {"Vzz_1e21_V_per_m2": -8.12, "asymmetry": 0.0, "Vzz_axis": "along ⟨111⟩"}, "In": {"Vzz_1e21_V_per_m2": 0.0}}}, "structure": {"cell": {"a": 7.028}, "sites": [["Hf", "4a", 0, 0, 0], ["Fe", "16e", 0.6264, 0.6264, 0.6264], ["In", "4c", 0.25, 0.25, 0.25]], "relaxed_in": "r²SCAN", "starting_structure": "a calculated one from the Alexandria database"}, "ground_state": {"method": "r²SCAN", "program": "dft", "energy_above_hull_meV_per_atom": 32, "magnetic_order": "ferrimagnetic"}, "notes_on_the_results": {"notes": ["Among the atoms of Fe, Vzz lies along 4 different directions.", "By Löwdin's projections, Fe's d orbitals hold 6.77 electrons, and dxy + dx²−y² − (dxz + dyz)/2 − dz² is −0.12, with z along the axis of Vzz. These counts move charge from anions to cations, so they compare only between sites with like neighbours, and to about 0.03 electron. A positive imbalance makes Vzz more positive, but uneven p orbitals, which aren't counted, often outweigh it."]}, "run_times": {"this_property": ["r²SCAN single point with electric field gradients (6 atoms, 17×17×17 k-mesh, spin-polarised): 37 s on 16 vCPUs (AMD EPYC).", "r²SCAN single point with electric field gradients (6 atoms, 13×13×13 k-mesh, spin-polarised): 68 s on 4 vCPUs (AMD EPYC).", "r²SCAN single point (6 atoms, 1,024 k-points, spin-polarised): 52 s on 4 vCPUs (AMD EPYC).", "Together these used 18 vCPU-minutes."]}}